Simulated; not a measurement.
{"formula": "Pu2Pt2In", "space_group": "P4/mbm", "property": "a calculation that gave no result", "of": {"calculation": "the Boltzmann equation for a magnet"}, "method": {"name": "An attempt at harmonic phonons and their coupling to each spin's electrons by linear response in PBEsol, without spin–orbit coupling, and then at the Boltzmann equation", "program": "dft"}, "notes": ["The remaining notes are on the crystal's structure and ground state.", "A partly filled 5f shell has several states in r²SCAN, and a calculation can end in one that is up to 0.1 eV per atom above the lowest, with another gap and another ranking of the magnetic orders. In our tests, r²SCAN's volumes for metals with moments on plutonium ran from 6% too small to 10% too large.", "The ground state's moments on plutonium are the spins alone, without the orbital moments that spin–orbit coupling brings. The real moments on plutonium, and their order, may be quite different, and in many such metals they vanish.", "DFT can miss strong correlation in the 5f bands of plutonium, so the real states at the Fermi level may be quite different.", "r²SCAN can give a metal moments that are too large, or that the real one lacks, and can choose the wrong order."], "caution": "The crystal's structure or ground state is in some doubt; see the notes after the results.", "structure": {"cell": {"a": 7.718, "c": 3.827}, "sites": [["Pu", "4g", 0.1737, 0.6737, 0], ["Pt", "4h", 0.3697, 0.8697, 0.5], ["In", "2b", 0, 0, 0.5]], "relaxed_in": "r²SCAN", "starting_structure": "a calculated one from the Materials Project"}, "ground_state": {"method": "r²SCAN", "program": "dft", "energy_above_hull_meV_per_atom": 1, "magnetic_order": "antiferromagnetic"}, "notes_on_the_results": {"notes": ["No value is given. The calculation needed more memory than a run is given here. For the linear response, the crystal was first relaxed again in PBEsol, where its volume is 5.5% smaller. The moments within its atoms' spheres are 3% below the ground state's. PBEsol treats the f electrons of Pu as ordinary band electrons, which is wrong where they are nearly localised.", "The remaining notes are on the crystal's structure and ground state.", "In its magnetic order, a distortion strains the crystal by up to 0.5% and shifts atoms by up to 0.02 Å, which is averaged out in the structure that is given.", "Spin–orbit coupling takes the ground state's density of states at the Fermi level from 1.02 to 1.67 per eV per atom. So large a change may come from a sharp peak, and is then unreliable."]}, "run_times": {"this_calculation": ["PBEsol single point (20 atoms, 3×3×3 k-mesh, spin-polarised): 71 s on 4 vCPUs (Intel Xeon).", "PBEsol single point (20 atoms, 200 k-points, spin-polarised): 26 s on 16 vCPUs (AMD EPYC).", "PBEsol relaxation (20 atoms, 96 k-points, spin-polarised, 6 steps): 3.9 min on 16 vCPUs (Intel Xeon).", "PBEsol DFPT electron–phonon coupling with its ground state and Boltzmann resistivity, out of memory (20 atoms, 108 k-points, 4-point q-mesh, spin-polarised): 14 h on 60 vCPUs (Intel Xeon).", "Together these used 833 vCPU-hours."]}}